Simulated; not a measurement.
{"formula": "LaNi2", "space_group": "P6/mmm", "property": "orbital make-up of the electronic states", "method": {"name": "r²SCAN, with Löwdin's projections of the states", "program": "our DFT code", "known_error": "In our tests on 61 crystals, our DFT code and VASP agreed within 0.05 eV on a centre and 1 point on a share nine times in ten, but another choice of orbitals often changes a share by 10 to 60% of itself, and typically moves a centre by 0.1 eV, or by 0.3 for an early metal's d and 0.7 for a metal's p."}, "notes": ["Our DFT code projects the states on free atoms' orbitals, made orthogonal by Löwdin's method, and our own script averages over energy, so counts and shares are approximate.", "A shell's centre is the mean energy of the middle 80% of its filled states, over all its element's atoms, and its marks are the means around their 10% and 90% points. Its count includes its share of the bonds, so a formally empty shell has one too.", "Energies are from the Fermi level, and states are counted down to −12 eV, or −17 for La 5d. A shell may have gaps between its marks, so its centre is a mean and needn't be a level. Weight in a distant band can pull a mark far out, and the centre too.", "Densities of states are of both spins, and are converged to about 5%, except beside narrow peaks and in dips. Those at the Fermi level are averaged over about 0.1 eV, so beside a steep edge they take in its tail.", "The rest of the states lies in shells that aren't named, such as most elements' outer s, or in no orbital, as between the atoms. Most metals' empty p shells aren't projected on, so their neighbours' counts and shares take in part of that weight.", "The d shell of La is wide enough to take in part of the neighbours' states, so its weight in the filled states and at the Fermi level can be too high.", "The f shell of La is empty in the free atom, so its count is mixed in from other states, and its weight in the filled states and at the Fermi level depends much on the projection."], "caution": "The crystal's structure or ground state is in some doubt; see the notes after the results.", "structure": {"cell": {"a": 4.043, "c": 4.057}, "sites": [["La", "1a", 0, 0, 0], ["Ni", "2d", "1/3", "2/3", 0.5]], "relaxed_in": "r²SCAN", "starting_structure": "a calculated one from the Alexandria database"}, "values": {"filled_shells": {"La 5d": {"electrons_per_atom": 2.3, "centre_eV": -2.49, "lower_mark_eV": -4.4, "upper_mark_eV": -0.7}, "La 4f": {"electrons_per_atom": 0.2, "centre_eV": -1.83, "lower_mark_eV": -3.1, "upper_mark_eV": -0.6}, "Ni 3d": {"electrons_per_atom": 8.9, "centre_eV": -2.0, "lower_mark_eV": -3.1, "upper_mark_eV": -0.9}}, "states_at_the_fermi_level_per_eV_per_atom": 0.43, "mean_states_per_eV_per_atom_in_ranges_from_the_fermi_level": {"−1.5 to 0 eV": 1.47, "−0.3 to 0 eV": 0.52, "0 to 0.3 eV": 0.84, "0 to 1.5 eV": 0.88}, "shares_at_the_fermi_level_percent": {"Ni 3d": 40, "La 5d": 37, "La 4f": 2, "the rest": 20}, "states_at_the_fermi_level_per_eV_per_atom_of_its_element": {"La 5d": 0.48, "La 4f": 0.031, "Ni 3d": 0.26}}, "ground_state": {"method": "r²SCAN", "program": "our DFT code", "energy_above_hull_meV_per_atom": 13, "magnetic_order": "antiferromagnetic"}, "notes_on_the_results": {"notes": ["Within 1.5 eV of the Fermi level the density of states, per eV and atom and averaged over about 0.1 eV, is highest (3.11) at −1.20 eV. Within 1.5 eV of the Fermi level it is lowest (0.43) at the Fermi level.", "The remaining notes are on the crystal's structure and ground state.", "DFT often gives a metal weak moments that the real one lacks, so this one's may not be real."]}, "run_times": {"this_property": ["Our DFT code, r²SCAN single point with density of states (6 atoms, 500 k-points, 2,888-point k-mesh for the density of states, spin-polarised): 17 s on 16 vCPUs (AMD EPYC)."]}}